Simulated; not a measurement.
{"formula": "KBaNpS4", "space_group": "I4mm", "property": "magnetic ground state among collinear orders", "method": {"name": "r²SCAN+rVV10", "program": "dft", "known_error": "On compounds of Ce, Yb and the actinides in our tests, it told rightly whether a magnet has a net moment or is an antiferromagnet in 29 of 41, and gave moments to 30 of 43 that have no magnetic order."}, "notes": ["The moments are spins alone, and a site's is that within a sphere whose radius is about 0.4 of its atom's shortest bond.", "A label such as S1 counts that element's sites, in the structure's order.", "The values with spin–orbit coupling rest on a further run, with no atom moved and the spins started along c. All the others leave it out. A small change in an actinide's spin doesn't show that the coupling matters little.", "A partly filled 5f shell has several states in r²SCAN, and a calculation can end in one that is up to 0.1 eV per atom above the lowest, with another gap and another ranking of the magnetic orders.", "The moments on neptunium are the spins alone, without the orbital moment, which opposes the spin and is usually as large or larger. The real moments on neptunium, and their order, may be quite different, or they may vanish.", "r²SCAN puts the filled 5f levels of neptunium too high and the empty ones too low, so the real gap may be much wider than r²SCAN's.", "The ground state's two gaps alone don't show whether spin–orbit coupling has inverted the bands.", "With spin–orbit coupling a gap in r²SCAN+rVV10 is usually too narrow, unless the bands are inverted, so it needn't be nearer the real one than the gap without."], "caution": "Some of these results are doubtful; see the notes after them.", "values": {"magnetic_order": "antiferromagnetic", "kind_of_order_is_decided_in_this_method": false, "net_moment_μB_per_formula_unit": 0.0, "site_moments_μB": {"Np": [2.22, -2.22], "S1": [0.14, -0.14], "S2": [0.13, -0.13], "S3": [0.05, -0.05, 0.0]}, "with_spin_orbit": {"sizes_of_spin_moments_μB": {"Np": 2.08}}, "without_it_on_the_same_k_points": {"sizes_of_spin_moments_μB": {"Np": 2.22}}, "list_of_orders": [{"order": "the ground state's order (spins opposed in half of the Np–Np pairs at 5.13 Å and half at 8.64 Å)", "energy_meV_per_magnetic_atom": -205}, {"order": "parallel spins", "energy_meV_per_magnetic_atom": 0}, {"order": "spins opposed in none of the Np–Np pairs at 5.13 Å and all at 8.64 Å", "energy_meV_per_magnetic_atom": 0.5}, {"order": "spins opposed in all of the Np–Np pairs at 5.13 Å and half at 8.64 Å", "energy_meV_per_magnetic_atom": 33}]}, "structure": {"cell": {"a": 5.185, "c": 15.522}, "sites": [["K", "2a", 0, 0, 0], ["Ba", "2a", 0, 0, 0.276], ["Np", "2a", 0, 0, 0.6364], ["S", "2a", 0, 0, 0.476], ["S", "2a", 0, 0, 0.8], ["S", "4b", 0, 0.5, 0.1435]], "relaxed_in": "r²SCAN+rVV10", "starting_structure": "a calculated one from the Alexandria database"}, "ground_state": {"method": "r²SCAN+rVV10", "program": "dft", "energy_above_hull_meV_per_atom": 112}, "notes_on_the_results": {"notes": ["By their coarse meshes of k-points, the list's energies can be several meV off.", "The magnetic order is undecided, since the states that were compared may fill their orbitals differently. The values are for the one that ends lowest. Spins are opposed in half of the Np–Np pairs at 5.18 Å and in all at 7.33 Å. The spins form alternating (101) layers, 4.9 Å apart. The pairs that S bridges at over 140° are Np–S–Np at 5.18 Å (175°), half opposed.", "This is the lowest state found from seven collinear starts. The list's distances and energies, per Np, are from rougher runs with fewer k-points, on the structure to which parallel spins first relaxed. With the two compared states relaxed and with the full k-points, this state lies 82 meV per Np below parallel spins. The list leaves out the state without moments, which lies at +850. In the list, the states at 0 and +0.5 are metals.", "The starting structure's symmetry leaves electrons in a partly filled degenerate level, which this order's lower symmetry splits. Parallel spins weren't found with it split alike, so the difference between the two isn't a coupling of spins alone.", "Spin–orbit coupling, which the search of orders leaves out, splits an f shell's levels by itself, so the real crystal may gain nothing by distorting.", "In its magnetic order, a distortion strains the crystal by up to 0.5% and shifts atoms by up to 0.02 Å, which is averaged out in the structure that is given."]}}